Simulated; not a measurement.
{"formula": "Sr2Sn2AsP", "space_group": "P4mm", "property": "electron–phonon coupling and superconductivity", "method": {"name": "Harmonic phonons and their coupling to the electrons by linear response in r²SCAN, without spin–orbit coupling, and then the isotropic Eliashberg equations, with an assumed μ* of 0.13, the conventional value (arXiv:cond-mat/9604124), which we take at the phonons' root mean square energy", "program": "dft", "known_error": "In our tests on 39 superconductors it gave 0.3 to 5.5 times the measured transition temperature, and typically 1.3 times, on 20 its λ was typically 1.5 times the value inferred from experiment, and a few metals that hardly superconduct, or don't, got transitions of up to 12 K."}, "notes": ["The mesh of phonons stands for a supercell 12 Å wide. The electrons' smearing of 0.4 eV, with which the phonons were calculated, can hide a weak charge-density wave. For the sums over the Fermi surface, the phonons and their coupling were interpolated onto a much denser mesh.", "Our own script gets the gap at 0 K, which is Δ and not 2Δ, from the isotropic transition by Mitrović's fit, the coherence length from that gap, and the penetration depth from λ and the plasma energy, as means over directions for a crystal without defects."], "values": {"electron_phonon_coupling_lambda": 0.63, "lambda_by_the_element_that_moves": {"Sr": 0.12, "Sn": 0.45, "As": 0.04, "P": 0.03}, "three_lowest_branches_share_of_lambda_percent": 52, "most_strongly_coupled_share_of_the_zone_that_gives_half_of_lambda_percent": 37, "superconducting_temperature_K": 1.7, "superconducting_temperature_at_other_mu_star_K": {"0.10": 2.4, "0.16": 1.1}, "superconducting_temperature_anisotropic_K": 2.1, "superconducting_temperature_by_mcmillans_formula_K": 1.9, "superconducting_temperature_by_allen_and_dynes_formula_K": 1.9, "superconducting_gap_meV": 0.26, "gap_spread_percent": 68, "london_penetration_depth_nm": 62, "coherence_length_nm": 390, "sommerfeld_coefficient_with_phonon_enhancement_mJ_per_K2_per_mol_of_formula_units": 6.7, "states_of_both_spins_at_fermi_level_per_eV_per_atom": 0.29, "plasma_energy_eV": 4.0, "root_mean_square_fermi_speed_1e6_m_per_s": 0.8, "coupling_weighted_logarithmic_mean_phonon_energy_meV": 8.1, "coupling_weighted_root_mean_square_phonon_energy_meV": 11, "lambda_times_mean_square_phonon_energy_meV2": 73, "phonon_energy_below_which_half_of_lambda_lies_meV": 7.4, "highest_phonon_energy_meV": 42}, "structure": {"cell": {"a": 4.392, "c": 9.026}, "sites": [["Sr", "1a", 0, 0, 0], ["Sr", "1b", 0.5, 0.5, 0.3376], ["Sn", "1a", 0, 0, 0.6244], ["Sn", "1b", 0.5, 0.5, 0.7243], ["As", "1a", 0, 0, 0.3429], ["P", "1b", 0.5, 0.5, 0.9972]], "relaxed_in": "r²SCAN+rVV10", "starting_structure": "a calculated one from the Open Quantum Materials Database"}, "ground_state": {"method": "r²SCAN+rVV10", "program": "dft", "energy_above_hull_meV_per_atom": 3, "magnetic_order": "none"}, "notes_on_the_results": {"notes": ["The values aren't for the structure given, but for the one to which it relaxes again in r²SCAN without dispersion forces, where its volume is 1.7% larger.", "The anisotropic transition temperature is from equations that let the gap vary over the Fermi surface, and follow the density of states away from the Fermi level. At a quarter of that temperature, the middle 90% of the states at the Fermi level have gaps of 0.18 to 0.38 meV, a spread of 68% of their mean.", "With an eighth of the points on the mesh for the Fermi surface, λ comes out 3% lower, and the transition 0.2 K lower. The full mesh's density of states is within 3% of the converged one. The phonons' own mesh wasn't refined. At q = (0, 0, 0.5), q = (0.5, 0, 0.5) and q = (0.5, 0.5, 0.5) in the reciprocal axes of the cell that is given, where a distortion would double the primitive cell, the phonons are merely interpolated, so an instability there could be missed."]}, "run_times": {"this_property": ["r²SCAN single point, 2 runs (6 atoms): 14 s (64 k-points) and 37 s (486 k-points) on 4 vCPUs (Intel Xeon).", "r²SCAN relaxation (6 atoms, 216 k-points, 7 steps): 26 s on 4 vCPUs (Intel Xeon).", "r²SCAN DFPT electron–phonon coupling with its ground state, Boltzmann resistivity and Eliashberg equations (6 atoms, 216 k-points, 8-point q-mesh, 4,096-point fine k- and q-mesh): 13 min on 16 vCPUs (AMD EPYC).", "Together these used 3.4 vCPU-hours."]}}